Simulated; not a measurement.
{"formula": "Na3NbS4", "space_group": "Fdd2", "property": "electric field gradients and quadrupole couplings", "method": {"name": "r²SCAN", "program": "dft", "known_error": "In our tests on 74 crystals, 83 quadrupole couplings of various elements lay typically 10% from the measured ones, and within 25% four times in five, though small ones can be far off."}, "notes": ["The gradients are for atoms at rest. Vzz is the tensor's principal value of largest size. A coupling is the size of eQVzz/h, for the isotope's tabulated quadrupole moment Q (Stone, IAEA, INDC(NDS)-0833, 2021). A site's number counts its element's sites in the structure's order.", "The remaining notes are on the crystal's structure and ground state.", "The gap in r²SCAN is typically 20 to 30% too narrow, by our tests."], "caution": "Some of these results are doubtful; see the notes after them.", "values": {"sites": {"Na1": {"Vzz_1e21_V_per_m2": 0.99, "asymmetry": 0.35, "Vzz_axis": "at 88° to its shortest bond (to S)", "isotope": "23Na", "quadrupole_coupling_size_MHz": 2.48, "highest_NQR_line_MHz": 1.26}, "Na2": {"Vzz_1e21_V_per_m2": 1.0, "asymmetry": 0.45, "Vzz_axis": "at 88° to its shortest bond (to S)", "isotope": "23Na", "quadrupole_coupling_size_MHz": 2.53, "highest_NQR_line_MHz": 1.31}, "Na3": {"Vzz_1e21_V_per_m2": -0.58, "asymmetry": 0.51, "Vzz_axis": "towards a neighbouring S", "isotope": "23Na", "quadrupole_coupling_size_MHz": 1.47, "highest_NQR_line_MHz": 0.764}, "Na4": {"Vzz_1e21_V_per_m2": -0.45, "asymmetry": 0.86, "Vzz_axis": "at 25° to its shortest bond (to S)", "isotope": "23Na", "quadrupole_coupling_size_MHz": 1.14, "highest_NQR_line_MHz": 0.637}, "Na5": {"Vzz_1e21_V_per_m2": 0.54, "asymmetry": 0.95, "Vzz_axis": "at 82° to its shortest bond (to S)", "isotope": "23Na", "quadrupole_coupling_size_MHz": 1.37, "highest_NQR_line_MHz": 0.782}, "Na6": {"Vzz_1e21_V_per_m2": -0.61, "asymmetry": 0.96, "Vzz_axis": "towards a neighbouring S", "isotope": "23Na", "quadrupole_coupling_size_MHz": 1.53, "highest_NQR_line_MHz": 0.873}, "Na7": {"Vzz_1e21_V_per_m2": 0.33, "asymmetry": 0.49, "Vzz_axis": "at 65° to its shortest bond (to S)", "isotope": "23Na", "quadrupole_coupling_size_MHz": 0.824, "highest_NQR_line_MHz": 0.428}, "Nb1": {"Vzz_1e21_V_per_m2": -1.7, "asymmetry": 0.48, "isotope": "93Nb", "quadrupole_coupling_size_MHz": 13.2, "highest_NQR_line_MHz": 2.16}, "Nb2": {"Vzz_1e21_V_per_m2": 2.21, "asymmetry": 0.34, "isotope": "93Nb", "quadrupole_coupling_size_MHz": 17.1, "highest_NQR_line_MHz": 2.82}, "S1": {"Vzz_1e21_V_per_m2": -1.15, "asymmetry": 0.87, "isotope": "33S", "quadrupole_coupling_size_MHz": 1.92, "highest_NQR_line_MHz": 1.08}, "S2": {"Vzz_1e21_V_per_m2": -1.3, "asymmetry": 0.5, "isotope": "33S", "quadrupole_coupling_size_MHz": 2.17, "highest_NQR_line_MHz": 1.13}, "S3": {"Vzz_1e21_V_per_m2": -0.94, "asymmetry": 0.97, "isotope": "33S", "quadrupole_coupling_size_MHz": 1.58, "highest_NQR_line_MHz": 0.904}, "S4": {"Vzz_1e21_V_per_m2": 0.85, "asymmetry": 0.51, "isotope": "33S", "quadrupole_coupling_size_MHz": 1.43, "highest_NQR_line_MHz": 0.743}, "S5": {"Vzz_1e21_V_per_m2": -0.93, "asymmetry": 0.41, "isotope": "33S", "quadrupole_coupling_size_MHz": 1.56, "highest_NQR_line_MHz": 0.802}, "S6": {"Vzz_1e21_V_per_m2": 0.67, "asymmetry": 0.41, "isotope": "33S", "quadrupole_coupling_size_MHz": 1.12, "highest_NQR_line_MHz": 0.576}, "S7": {"Vzz_1e21_V_per_m2": -1.0, "asymmetry": 0.78, "isotope": "33S", "quadrupole_coupling_size_MHz": 1.68, "highest_NQR_line_MHz": 0.922}, "S8": {"Vzz_1e21_V_per_m2": -1.46, "asymmetry": 0.28, "isotope": "33S", "quadrupole_coupling_size_MHz": 2.44, "highest_NQR_line_MHz": 1.24}}}, "structure": {"cell": {"a": 27.14, "b": 28.484, "c": 7.907}, "sites": [["Na", "8a", 0, 0, 0], ["Na", "8a", 0, 0, 0.4836], ["Na", "16b", 0.0029, 0.2467, 0.0143], ["Na", "16b", 0.0261, 0.3771, 0.7277], ["Na", "16b", 0.0938, 0.1442, 0.366], ["Na", "16b", 0.1101, 0.3437, 0.1552], ["Na", "16b", 0.1209, 0.4725, 0.2219], ["Nb", "16b", 0.0105, 0.1147, 0.7974], ["Nb", "16b", 0.1233, 0.007, 0.293], ["S", "16b", -0.0005, 0.3446, 0.0532], ["S", "16b", 0.0504, 0.1586, 0.9959], ["S", "16b", 0.0547, 0.0487, 0.7443], ["S", "16b", 0.0564, 0.0536, 0.2486], ["S", "16b", 0.0645, 0.4062, 0.4069], ["S", "16b", 0.0753, 0.2869, 0.7444], ["S", "16b", 0.0833, 0.2497, 0.2959], ["S", "16b", 0.0962, 0.4359, 0.8888]], "relaxed_in": "r²SCAN", "starting_structure": "a calculated one from the Materials Project"}, "ground_state": {"method": "r²SCAN", "program": "dft", "energy_above_hull_meV_per_atom": 0, "magnetic_order": "none"}, "notes_on_the_results": {"notes": ["Where the asymmetry is near 1, Vzz's sign and axis say little."]}, "run_times": {"this_property": ["r²SCAN single point with electric field gradients (64 atoms, 24 k-points): 54 s on 16 vCPUs (Intel Xeon)."]}}